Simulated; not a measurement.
{"formula": "Mg3PN", "space_group": "R-3c", "property": "band gap under pressure", "method": {"name": "r²SCAN, from cells of slightly less and more volume with the shape and atoms relaxed, at 0 K", "program": "dft", "known_error": "In our tests of r²SCAN on nine mostly stiff crystals without moments, the gap's dE/d ln V was on average 1.0 eV from the measured one and its dE/dP 7 meV per GPa, though a soft crystal's error per GPa can be many times that."}, "notes": ["The remaining notes are on the crystal's structure and ground state.", "The gap in r²SCAN is typically 20 to 30% too narrow, by our tests."], "caution": "Some of these results are doubtful; see the notes after them.", "structure": {"cell": {"a": 5.902, "c": 14.311}, "sites": [["Mg", "18e", 0.4481, 0, 0.25], ["P", "6a", 0, 0, 0.25], ["N", "6b", 0, 0, 0]], "relaxed_in": "r²SCAN", "starting_structure": "a calculated one from the Alexandria database"}, "values": {"gap_slope_with_pressure_meV_per_GPa": -4.2, "gap_slope_with_log_volume_eV": 0.41, "least_direct_gap_slope_with_log_volume_eV": 0.41, "hydrostatic_bulk_modulus_GPa": 97.4}, "ground_state": {"method": "r²SCAN", "program": "dft", "energy_above_hull_meV_per_atom": 0, "band_gap_eV": 2.09, "magnetic_order": "none"}, "notes_on_the_results": {"notes": ["With 2% less and more volume (steps of 0.02 in ln V), and the shape and atoms relaxed, the pressure changes by +2.03 and −1.87 GPa, which is a bulk modulus of 97.4 GPa. Each 1% of volume changes a by 0.33% and c by 0.35%.", "The r²SCAN gap changes by −9 meV when squeezed and by +7 meV when stretched, so dE/d ln V is 0.41 eV and dE/dP is −4.2 meV per GPa.", "The gap stays direct, so the least direct gap has nearly the same slope.", "Its elastic constants didn't settle whether the structure is mechanically stable, and these results are for it with its symmetry kept.", "A slope of under 1 eV in the volume is within the method's error, so even its sign is unsure."]}, "run_times": {"this_property": ["r²SCAN relaxation in a fixed cell, 5 runs (10 atoms, 7×7×7 k-mesh): from 5 s (1 step) to 8 s (3 steps) on 16 vCPUs (AMD EPYC), summing to 31 s.", "r²SCAN single point with band energies, 3 runs (10 atoms, 4×4×4 k-mesh, bands at 35 k-points): 7 to 9 s each on 4 vCPUs (AMD EPYC), summing to 24 s.", "Together these used 9.9 vCPU-minutes."]}}